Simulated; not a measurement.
{"formula": "Lu6Mn23", "space_group": "Fm-3m", "property": "magnetic moments under pressure", "method": {"name": "r²SCAN, from cells of slightly less and more volume with the shape and atoms relaxed, at 0 K", "program": "dft", "known_error": "In our tests of r²SCAN on three strongly magnetic metals, the net moment's fall with pressure was within 12% of the measured one in two of them, but three times too small in YFe₂, and in 29 crystals whose d ln m/d ln V was 1 or more, another meta-GGA found no magnetic order in half, and typically differed by a factor of two in the rest."}, "notes": ["r²SCAN can give V, Cr or Mn moments that are too large, or that the real metal lacks, and may then make it far too soft. In one test, on ten metals in which a third or more of the atoms were of those elements and had at least 1 μB, three bulk moduli were 24 to 43% below the measured ones, and the rest within 18%.", "The remaining notes are on the crystal's structure and ground state.", "r²SCAN can give a metal moments that are too large, or that the real one lacks, and can choose the wrong order.", "r²SCAN's large moments on Mn made several metals' volumes over 5% too large in our tests."], "structure": {"cell": {"a": 12.538}, "sites": [["Lu", "24e", 0.2975, 0, 0], ["Mn", "4a", 0, 0, 0], ["Mn", "24d", 0, 0.25, 0.25], ["Mn", "32f", 0.1192, 0.1192, 0.1192], ["Mn", "32f", 0.3232, 0.3232, 0.3232]], "relaxed_in": "r²SCAN", "starting_structure": "a calculated one from the Materials Project"}, "values": {"log_moment_slope_with_log_volume": 0.69, "hydrostatic_bulk_modulus_GPa": 71.6}, "ground_state": {"method": "r²SCAN", "program": "dft", "energy_above_hull_meV_per_atom": 0, "magnetic_order": "ferrimagnetic"}, "notes_on_the_results": {"notes": ["With 2% less and more volume (steps of 0.02 in ln V), and the shape and atoms relaxed, in the same magnetic order, the pressure changes by +1.49 and −1.38 GPa, which is a bulk modulus of 71.6 GPa.", "The integral of the spin density's size, which is 3.11 μB per atom, changes by −1.41% when squeezed and by +1.34% when stretched, so d ln m/d ln V is 0.69. The net moment changes by +0.005 and −0.009 μB per formula unit."]}, "run_times": {"this_property": ["r²SCAN relaxation in a fixed cell, 3 runs (29 atoms, 6×6×6 k-mesh, spin-polarised, 3 steps): 73 s to 2.0 min each on 16 vCPUs (Intel Xeon), summing to 4.9 min."]}}